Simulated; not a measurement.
{"formula": "Ca3Ge0.476Pb0.524O", "space_group": "Pm-3m", "property": "random alloy", "of": {"alloy": "Ca3Ge1-xPbxO", "x": 0.524}, "method": {"name": "r²SCAN on a special quasirandom cell of 105 atoms, at 0 K and without the entropy of mixing; the gap is HSE06's without spin–orbit coupling, self-consistent on one k-point, plus what a dense mesh adds in the end members, and with degenerate band edges averaged", "program": "The DFT code, and icet 4.0 for the arrangement", "known_error": "In our tests on 27 semiconductors to which it gave under 1 eV, HSE06 missed the measured gap by 0.2 eV on average; in 15 alloys, mostly of tetrahedral semiconductors, its bowing was 0.2 eV off on average."}, "notes": ["The distances are means over each shared site's 12 nearest atoms."], "caution": "Some of these results are doubtful; see the notes after them.", "structure": {"cell": {"a": 4.774}, "sites": [["Ca", "3c", 0, 0.5, 0.5], [{"Ge": 0.476, "Pb": 0.524}, "1a", 0, 0, 0], ["O", "1b", 0.5, 0.5, 0.5]], "relaxed_in": "r²SCAN", "starting_structure": "one between the relaxed Ca3GeO and Ca3PbO, both begun in the structure of Ca3GeO, which is a calculated one from the Materials Project"}, "values": {"band_gap_eV": 0.44, "band_gap_with_spin_orbit_eV": null, "gap_type": "direct", "valence_top_at": "Γ", "conduction_bottom_at": "Γ", "bowing_at_this_x_eV": 0.03, "end_members_gaps_in_this_structure_eV": {"Ca3GeO": 0.48, "Ca3PbO": 0.41}, "mixing_energy_meV_per_atom": 3.8, "interaction_parameter_eV_per_shared_site": 0.077, "formation_energy_eV_per_atom": -1.75, "density_g_per_cm3": 4.26, "volume_Å3_per_atom": 21.76, "volume_above_vegards_law_percent": 0.0, "mean_nearest_neighbour_distances_Å": {"Ca–Ge": 3.35, "Ca–Pb": 3.4}}, "ground_state": {"method": "r²SCAN", "program": "dft", "energy_above_hull_meV_per_atom": 4}, "notes_on_the_results": {"notes": ["The gap with spin–orbit coupling has no value, since the coupling may have inverted r²SCAN's bands, whose gap is 0.21 eV without it. Taken as it stands, the coupling's change of −0.17 eV would give 0.27 eV.", "By a learned potential, Ca3GeO would distort in this structure and gain 2 meV per atom. Its energy and volume leave that out, while the alloy's cell was free to distort, so the mixing energy may be too low, and the departure from Vegard's law may be the distortion's.", "The structure is the supercell's average, in Ca3GeO's symmetry, and the atoms lie up to 0.07 Å from its sites. A learned potential took the relaxation's first steps, and DFT finished it.", "The formation energy is relative to fcc Ca, diamond Ge, fcc Pb and O₂ molecules."]}, "run_times": {"this_property": ["r²SCAN single point, 4 runs (5 atoms): from 4 s (108 k-points, light settings) to 6 s (500 k-points) on 4 vCPUs (AMD EPYC), summing to 21 s.", "r²SCAN relaxation (5 atoms, 256 k-points, 3 steps): 6 s on 4 vCPUs (AMD EPYC).", "r²SCAN single point with band energies, 4 runs (5 atoms, 256 k-points): from 5 s (bands at 2 k-points) to 8 s (bands at 55 k-points) on 4 vCPUs (AMD EPYC), summing to 23 s.", "The learned potential PET-MAD, first guess at the structure, which DFT may not use (5 atoms): 12 s on 4 vCPUs (AMD EPYC).", "r²SCAN single point, 6 runs (5 atoms): from 3 s (5×5×5 k-mesh, light settings) to 9 s (168 k-points) on 4 vCPUs, summing to 35 s.", "r²SCAN relaxation (5 atoms, 256 k-points, 4 steps): 8 s on 4 vCPUs (AMD EPYC).", "r²SCAN relaxation (105 atoms, 2×2×2 k-mesh, 4 steps): 1.7 min on 16 vCPUs (AMD EPYC).", "r²SCAN single point with band energies, 6 runs (5 atoms): from 4 s (256 k-points, bands at 3 k-points) to 8 s (256 k-points, bands at 72 k-points) on 4 vCPUs, summing to 32 s.", "r²SCAN single point with band energies (105 atoms, 1 k-point, bands at 1 k-point): 25 s on 16 vCPUs (AMD EPYC).", "The learned potential PET-MAD, relaxations of the shaken end members, with the choice of their supercell (105 atoms): 3.0 min on 4 vCPUs (AMD EPYC).", "HSE06 single point with band energies, 4 runs (5 atoms, bands at 1 k-point): from 6 s to 16 s (both of those: 128 k-points) on 16 vCPUs (AMD EPYC), summing to 39 s.", "icet and the learned potential PET-MAD, search for a special quasirandom structure, and its relaxation to start DFT from (105 atoms): 41 s on 4 vCPUs (AMD EPYC).", "r²SCAN+SOC single point with band energies, 2 runs (5 atoms, 21 k-points, bands at 1 k-point): 7 to 9 s each on 4 vCPUs.", "r²SCAN+SOC single point with band energies (105 atoms, 1 k-point, bands at 1 k-point): 94 s on 16 vCPUs (AMD EPYC).", "HSE06 single point with unfolded bands (105 atoms, 1 k-point, bands at 1 k-point): 14 min on 32 vCPUs (AMD EPYC).", "Together these used 8.9 vCPU-hours.", "Its runs, timed or not, include those on its pure end members."]}}